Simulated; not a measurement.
{"material": "amorphous SiO₂/largely crystalline HfO₂ with an oxide layer of Ti, at 3.6×10¹⁴ cations/cm²", "family": "thinner and thicker dipole layers between amorphous silica and largely crystalline hafnia", "design": {"dopant": "Ti", "codopant": null, "share": 50, "cations": 4}, "added_cations_1e14_per_cm2": {"Ti": 3.63}, "method": "Learned potentials made this structure. NEP89 quenched the two films, and PET-MAD relaxed them, and then, with every mass set to 25 u, melted the middle of the stack at 5000 K, held it at 3200 K for 4.5 ps, cooled it to 1400 K in 9 ps and then to 100 K, and relaxed it. r²SCAN at 500 eV (PAW, Γ point, dipole correction) then relaxed it for up to 12 steps, towards 0.12 eV/Å. Atoms tagged 0 stayed where the potentials put them, and those tagged 2 moved as one body. The undoped stacks' and crystalline oxides' values were calculated beforehand in the DFT code, with the same PAW files. A threshold shift is the vacuum step of a blank, which is the same stack with a layer of HfO₂, less this stack's. The blank's layer has as many cations as this one. What HSE06 adds to the blank is taken from a blank with eight. No cell was tested for whether bonds still join the silica to the hafnia.", "check_against_measurements": "At this dose the method failed its check. With La, Al and Y, mean shifts from the blank were 0.165 V off, where predicting no shift gives 0.166, though the three came out in the measured order. From the stack with no layer, which wasn't the check's zero, they were 0.05 V off. The measured values were interpolated or scaled from other doses, and the other elements and quantities are unchecked at this one. Measured with Ti alone, in other stacks: about +0.25 V for 1 nm of its oxide (Maeng et al., Applied Physics Letters 96, 082905, 2010).", "limits": "There is no silicon channel, gate metal or fixed charge, and the layer was put at the interface by hand. The potentials have no explicit long-range electrostatics. PET-MAD's energies favour large dipoles more than r²SCAN's do, so it probably exaggerates differences between layers. The slab's free faces can set its gap. The melt's height is fixed by an assumed volume for each oxide, which the added thickness mostly repeats.", "note": "This is one small glass. Its step scatters from glass to glass by 0.6 to 1.2 V, depending on the layer, so only the mean of many is a prediction. A state's shares are as the DFT code divides it among the atoms, and another division would give other shares.", "zero_of_the_shifts": "The blank only adds HfO₂ to HfO₂, which should shift nothing, yet its vacuum step lies 0.21 ± 0.05 V from that of the stack with no layer, for an unknown cause. So the zero of these shifts is unsure by about that much, and those from the blank were mostly more negative than the measured ones. This layer's mean shift is negative from the blank and positive from the stack with no layer, so the calculation doesn't show which way it moves a threshold.", "threshold_shift_of_all_cells_V": {"mean": -0.083, "standard_error": 0.065, "cells": 126, "mean_from_the_stack_with_no_layer": 0.122}, "r2SCAN": {"vacuum_step_hafnia_less_silica_eV": -0.92, "slab_gap_eV": 3.404, "highest_filled_state_shares": {"O": 0.95, "Si": 0.0, "Hf": 0.05, "Ti": 0.0}, "lowest_empty_state_shares": {"O": 0.2, "Si": 0.0, "Hf": 0.04, "Ti": 0.76}, "threshold_shift_V": -0.899, "largest_force_left_eV_per_angstrom": 0.12, "dopants": {"Ti": {"effective_coordination_number": 3.81, "oxygen_bond_angstrom": 1.821, "share_of_its_oxygens_on_Si": 0.2, "share_of_its_oxygens_on_Hf": 0.8}}, "Si_O_Si_bridges": 46, "oxygens_on_one_Si": 4, "O_O_bonds": 0}, "structure_from_the_learned_potentials": {"cell_angstrom": [10.5, 10.5, 28.0], "elements": "O O O Si O O Si Si O O O O O O Si O O Si Si O O O Si O O Si Si Si Si O O O Si Si O O O O O O O O O Si O Si O O O O O O Si Si Si O Si O Si O Si O O Si O Si Si O O O O O O O Hf Hf O O O Hf O O O Hf O Hf Hf O O O O Hf O Hf O O Hf O Hf O Hf O O Hf O Hf O O O O O O Hf O O O O Hf Hf Hf O O O O O Hf O Hf O O O Hf Hf Hf O O Hf O Hf O O O O O Ti O O O O O Ti O Ti Ti O O", "tags": "010101000100110001111001111100000010100001110011001100111000000011110011212111122111122221111111211112222122122221112211222111121211211221221121111111111111", "positions_angstrom": [[1.491, 1.993, 8.857], [2.417, 3.717, 10.646], [9.067, 2.102, 5.351], [4.875, 8.863, 11.86], [9.126, 8.83, 7.509], [1.836, 6.057, 11.014], [10.117, 4.784, 8.233], [3.852, 3.66, 6.52], [1.049, 8.034, 7.576], [4.423, 7.642, 12.818], [8.272, 7.332, 5.508], [5.706, 0.946, 8.078], [7.376, 2.185, 9.744], [0.242, 10.133, 9.106], [5.2, 6.271, 7.135], [8.322, 10.027, 5.314], [3.523, 3.583, 8.08], [0.687, 0.984, 9.861], [2.064, 4.716, 11.85], [0.45, 4.455, 12.38], [8.742, 8.872, 11.36], [2.605, 4.09, 5.608], [10.39, 8.672, 8.511], [1.59, 0.671, 11.17], [9.17, 6.232, 11.946], [8.448, 2.151, 10.959], [7.558, 9.958, 11.394], [9.634, 4.785, 11.377], [1.323, 4.971, 5.982], [8.034, 4.657, 5.705], [4.728, 7.453, 6.129], [4.507, 6.543, 8.582], [7.152, 0.854, 8.829], [3.943, 8.838, 6.425], [2.561, 8.199, 10.086], [4.949, 4.838, 6.43], [10.059, 4.761, 9.833], [9.481, 3.463, 7.529], [6.614, 1.457, 5.632], [8.233, 0.871, 7.61], [0.058, 4.29, 5.243], [7.215, 10.093, 9.808], [3.208, 1.874, 12.968], [3.933, 7.938, 9.246], [1.112, 4.947, 7.61], [1.286, 8.006, 5.963], [9.893, 1.796, 10.358], [3.766, 1.699, 10.218], [4.82, 10.1, 5.998], [6.773, 6.34, 7.396], [8.542, 3.624, 11.644], [10.472, 7.597, 9.737], [9.26, 3.594, 5.912], [5.319, 1.043, 6.488], [2.857, 2.784, 9.368], [0.807, 3.646, 14.968], [3.138, 1.009, 11.602], [9.29, 6.03, 7.594], [9.034, 8.709, 5.884], [0.013, 8.662, 5.235], [8.076, 6.075, 6.512], [2.578, 8.879, 5.574], [1.52, 6.485, 5.486], [8.101, 0.973, 5.987], [6.342, 9.414, 12.29], [1.282, 7.514, 10.723], [9.546, 7.817, 12.256], [3.86, 10.102, 11.914], [3.565, 8.89, 8.004], [4.25, 2.17, 6.092], [5.055, 8.348, 10.324], [8.016, 0.929, 11.943], [6.914, 5.312, 22.059], [7.353, 5.387, 16.92], [4.202, 5.55, 22.159], [4.181, 9.015, 18.246], [5.535, 9.05, 16.535], [0.291, 9.935, 18.86], [10.22, 7.095, 17.994], [4.318, 1.647, 22.198], [8.226, 0.198, 22.201], [0.047, 1.587, 17.232], [7.788, 3.822, 19.099], [9.042, 8.809, 18.207], [7.53, 7.441, 18.382], [6.983, 7.24, 21.372], [1.42, 3.506, 20.589], [5.28, 7.262, 22.592], [10.499, 3.43, 22.178], [2.56, 0.738, 18.602], [9.825, 3.974, 17.574], [6.565, 0.31, 16.37], [5.596, 6.067, 15.063], [4.062, 2.008, 17.795], [8.236, 1.318, 19.863], [4.737, 6.975, 17.882], [9.576, 9.02, 21.994], [2.14, 5.257, 16.918], [3.78, 5.13, 18.334], [4.972, 3.448, 18.865], [8.717, 2.193, 18.081], [8.042, 7.998, 22.765], [8.329, 6.122, 20.228], [9.192, 5.049, 21.752], [5.709, 1.896, 20.765], [3.872, 2.639, 14.71], [2.732, 2.056, 21.116], [4.912, 5.337, 20.344], [8.132, 0.09, 17.684], [2.348, 4.962, 21.596], [2.996, 10.439, 22.358], [8.501, 8.953, 20.283], [6.404, 3.818, 20.61], [2.475, 8.922, 17.24], [3.31, 9.284, 20.054], [2.37, 3.5, 18.698], [10.275, 6.709, 22.238], [4.191, 8.876, 21.828], [6.39, 7.19, 16.675], [6.729, 4.056, 15.486], [4.649, 3.597, 22.673], [5.51, 10.457, 22.318], [8.037, 3.237, 21.657], [5.573, 3.345, 14.074], [8.495, 4.392, 14.586], [8.774, 5.568, 18.382], [2.51, 1.98, 16.298], [9.403, 1.741, 21.535], [2.868, 7.125, 15.138], [0.224, 0.292, 22.146], [2.373, 6.522, 19.095], [1.173, 3.399, 16.923], [6.846, 0.057, 20.692], [1.446, 7.098, 16.758], [7.892, 0.088, 14.872], [2.895, 7.29, 22.054], [1.705, 0.16, 20.625], [0.166, 6.318, 15.328], [1.311, 6.767, 20.847], [5.816, 8.711, 20.425], [0.317, 1.852, 20.053], [0.053, 5.066, 20.129], [0.853, 8.736, 20.961], [4.374, 3.874, 16.469], [9.089, 9.284, 15.127], [4.877, 1.305, 15.851], [0.652, 8.067, 12.108], [5.262, 0.36, 18.318], [8.123, 8.288, 16.227], [9.174, 8.12, 13.765], [3.996, 6.386, 14.077], [7.282, 2.398, 16.638], [1.173, 0.072, 17.47], [10.213, 4.888, 14.382], [3.036, 4.906, 13.134], [0.05, 9.366, 16.303]]}, "structure_after_r2SCAN": {"cell_angstrom": [10.5, 10.5, 28.0], "elements": "O O O Si O O Si Si O O O O O O Si O O Si Si O O O Si O O Si Si Si Si O O O Si Si O O O O O O O O O Si O Si O O O O O O Si Si Si O Si O Si O Si O O Si O Si Si O O O O O O O Hf Hf O O O Hf O O O Hf O Hf Hf O O O O Hf O Hf O O Hf O Hf O Hf O O Hf O Hf O O O O O O Hf O O O O Hf Hf Hf O O O O O Hf O Hf O O O Hf Hf Hf O O Hf O Hf O O O O O Ti O O O O O Ti O Ti Ti O O", "tags": "010101000100110001111001111100000010100001110011001100111000000011110011212111122111122221111111211112222122122221112211222111121211211221221121111111111111", "positions_angstrom": [[1.491, 1.993, 8.857], [2.391, 3.703, 10.62], [9.067, 2.102, 5.351], [4.865, 8.818, 11.869], [9.126, 8.83, 7.509], [1.8, 6.031, 11.012], [10.117, 4.784, 8.233], [3.852, 3.66, 6.52], [1.049, 8.034, 7.576], [4.354, 7.625, 12.821], [8.272, 7.332, 5.508], [5.706, 0.946, 8.078], [7.387, 2.184, 9.734], [0.216, 10.146, 9.064], [5.2, 6.271, 7.135], [8.322, 10.027, 5.314], [3.523, 3.583, 8.08], [0.676, 0.975, 9.843], [2.013, 4.677, 11.832], [0.403, 4.407, 12.353], [8.768, 8.897, 11.381], [2.605, 4.09, 5.608], [10.39, 8.672, 8.511], [1.596, 0.576, 11.106], [9.141, 6.223, 11.826], [8.437, 2.129, 10.966], [7.548, 9.94, 11.402], [9.606, 4.76, 11.345], [1.323, 4.971, 5.982], [8.034, 4.657, 5.705], [4.728, 7.453, 6.129], [4.507, 6.543, 8.582], [7.152, 0.854, 8.829], [3.943, 8.838, 6.425], [2.558, 8.175, 10.085], [4.949, 4.838, 6.43], [10.07, 4.714, 9.819], [9.481, 3.463, 7.529], [6.614, 1.457, 5.632], [8.233, 0.871, 7.61], [0.058, 4.29, 5.243], [7.215, 10.092, 9.81], [3.077, 1.823, 12.921], [3.928, 7.931, 9.246], [1.112, 4.947, 7.61], [1.286, 8.006, 5.963], [9.897, 1.776, 10.393], [3.762, 1.688, 10.207], [4.82, 10.1, 5.998], [6.773, 6.34, 7.396], [8.515, 3.61, 11.631], [10.469, 7.596, 9.727], [9.26, 3.594, 5.912], [5.319, 1.043, 6.488], [2.857, 2.774, 9.362], [0.604, 3.324, 14.901], [3.118, 0.96, 11.566], [9.29, 6.03, 7.594], [9.034, 8.709, 5.884], [0.013, 8.662, 5.235], [8.076, 6.075, 6.512], [2.578, 8.879, 5.574], [1.52, 6.485, 5.486], [8.101, 0.973, 5.987], [6.35, 9.336, 12.278], [1.276, 7.496, 10.719], [9.542, 7.775, 12.222], [3.894, 10.093, 11.901], [3.565, 8.89, 8.004], [4.25, 2.17, 6.092], [5.05, 8.323, 10.324], [7.979, 0.92, 11.948], [6.714, 4.928, 21.983], [7.1, 5.036, 16.924], [4.002, 5.165, 22.083], [4.02, 8.644, 18.202], [5.349, 8.72, 16.482], [0.098, 9.593, 18.834], [10.031, 6.739, 17.966], [4.119, 1.262, 22.122], [8.026, -0.187, 22.125], [-0.099, 1.242, 17.153], [7.622, 3.43, 19.035], [8.868, 8.44, 18.151], [7.343, 7.108, 18.319], [6.784, 6.855, 21.296], [1.22, 3.121, 20.513], [5.081, 6.878, 22.516], [10.3, 3.045, 22.102], [2.362, 0.402, 18.545], [9.634, 3.625, 17.497], [6.367, -0.012, 16.319], [5.476, 5.834, 14.957], [3.868, 1.634, 17.762], [8.035, 0.921, 19.788], [4.554, 6.627, 17.833], [9.377, 8.635, 21.918], [2.043, 4.865, 16.8], [3.654, 4.742, 18.218], [4.813, 3.06, 18.792], [8.569, 1.818, 18.035], [7.843, 7.613, 22.689], [8.129, 5.738, 20.152], [8.992, 4.664, 21.676], [5.509, 1.511, 20.689], [3.763, 2.438, 14.709], [2.533, 1.671, 21.04], [4.712, 4.952, 20.268], [7.962, -0.283, 17.581], [2.148, 4.577, 21.52], [2.797, 10.054, 22.282], [8.301, 8.568, 20.207], [6.204, 3.433, 20.534], [2.295, 8.592, 17.221], [3.107, 8.924, 19.984], [2.199, 3.168, 18.635], [10.076, 6.324, 22.162], [3.992, 8.492, 21.752], [6.209, 6.863, 16.615], [6.623, 3.711, 15.461], [4.45, 3.212, 22.597], [5.31, 10.072, 22.242], [7.837, 2.852, 21.581], [5.48, 3.029, 14.034], [8.346, 4.171, 14.557], [8.577, 5.198, 18.321], [2.388, 1.752, 16.232], [9.204, 1.357, 21.459], [2.781, 6.873, 15.178], [0.024, -0.093, 22.07], [2.123, 6.205, 18.929], [0.98, 3.077, 16.852], [6.646, -0.328, 20.616], [1.341, 6.72, 16.844], [7.64, -0.246, 14.802], [2.695, 6.905, 21.978], [1.506, -0.225, 20.549], [0.052, 5.997, 15.364], [1.112, 6.382, 20.771], [5.617, 8.326, 20.349], [0.088, 1.503, 19.956], [-0.138, 4.686, 20.052], [0.654, 8.351, 20.885], [4.314, 3.643, 16.42], [8.884, 9.008, 15.137], [4.71, 1.026, 15.828], [0.646, 8.048, 12.099], [5.079, 0.006, 18.285], [7.953, 7.89, 16.131], [9.169, 7.928, 13.748], [3.914, 6.289, 14.04], [7.161, 2.047, 16.572], [0.973, -0.294, 17.433], [10.078, 4.637, 14.361], [2.981, 4.827, 13.108], [-0.17, 9.052, 16.322]]}, "run_times": ["melt and quench of 2 cells with the learned potential PET-MAD, 64 runs (156 atoms): 2,020 to 5,730 s each on 4 vCPUs (AMD EPYC, Intel Xeon).", "r²SCAN relaxation, 128 runs (156 atoms): 102 to 724 s each on 16 vCPUs (AMD EPYC, Intel Xeon).", "HSE06 single point, 4 runs (156 atoms): 364 to 575 s each on 16 vCPUs (AMD EPYC)."]}